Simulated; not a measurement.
{"formula": "NaP5", "space_group": "Pnma", "property": "band gap under pressure", "method": {"name": "r²SCAN, from cells of slightly less and more volume with the shape and atoms relaxed, at 0 K", "program": "dft", "known_error": "In our tests of r²SCAN on nine mostly stiff crystals without moments, the gap's dE/d ln V was on average 1.0 eV from the measured one and its dE/dP 7 meV per GPa, though a soft crystal's error per GPa can be many times that."}, "notes": ["The remaining notes are on the crystal's structure and ground state.", "The measured crystal that matches it was made under high pressure, and may be only metastable at normal pressure.", "The gap in r²SCAN is typically 20 to 30% too narrow, by our tests."], "values": {"gap_slope_with_pressure_meV_per_GPa": -47.6, "gap_slope_with_log_volume_eV": 1.8, "least_direct_gap_slope_with_log_volume_eV": 1.93, "hydrostatic_bulk_modulus_GPa": 37.9}, "structure": {"cell": {"a": 10.988, "b": 6.54, "c": 7.042}, "sites": [["Na", "4c", 0.0745, 0.25, 0.0948], ["P", "4c", 0.1898, 0.25, 0.479], ["P", "4c", 0.3136, 0.25, 0.9336], ["P", "4c", 0.36, 0.25, 0.6329], ["P", "8d", 0.0827, 0.513, 0.5919]], "relaxed_in": "r²SCAN", "starting_structure": "a measured one from the Crystallography Open Database"}, "ground_state": {"method": "r²SCAN", "program": "dft", "energy_above_hull_meV_per_atom": 10, "band_gap_eV": 1.59, "magnetic_order": "none"}, "notes_on_the_results": {"notes": ["With 2% less and more volume (steps of 0.02 in ln V), and the shape and atoms relaxed, the pressure changes by +0.79 and −0.72 GPa, which is a bulk modulus of 37.9 GPa. Each 1% of volume changes a by 0.13%, b by 0.22% and c by 0.66%.", "The r²SCAN gap changes by −39 meV when squeezed and by +33 meV when stretched, so dE/d ln V is 1.80 eV and dE/dP is −47.6 meV per GPa.", "The least direct gap changes by −42 meV when squeezed and by +35 meV when stretched, so its dE/d ln V is 1.93 eV and its dE/dP is −50.9 meV per GPa."]}, "run_times": {"this_property": ["r²SCAN relaxation in a fixed cell, 6 runs (24 atoms, 72 k-points): from 15 s (1 step) to 33 s (5 steps) on 16 vCPUs (AMD EPYC), summing to 2.4 min.", "r²SCAN single point with band energies, 3 runs (24 atoms): from 8 s (18 k-points, bands at 37 k-points) to 12 s (24 k-points, bands at 38 k-points) on 16 vCPUs (AMD EPYC), summing to 29 s.", "Together these used 45 vCPU-minutes."]}}